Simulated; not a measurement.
{"formula": "TbNi2Sb2", "space_group": "P4/nmm", "property": "optical response and colour of a metal", "method": {"name": "r²SCAN", "program": "our DFT code", "known_error": "In our tests on 21 metals, its reflectance near 633 nm missed the measured one by 4 percentage points in the median, but by 19 to 28 in copper, TiN and AuAl₂, and in an earlier test by 38 in VN."}, "notes": ["The spectrum is that of independent particles, without local fields or spin–orbit coupling. The free electrons' damping isn't calculated, but taken as 0.1 eV. The transitions between bands are smeared by 0.1 eV, and their lifetimes, which would smooth peaks and dips, are left out.", "A reflectance is a flat surface's at normal incidence, and the colour is that of its mirror reflection in daylight. They and ε are means over polarisations. The film is free-standing and has that mean ε, and the sunlight is AM1.5G. The sphere is far smaller than the wavelength, and a value for a range is a mean over photon energy.", "The 4f electrons of Tb are held in the core, so every transition from or to them is missing.", "The lowest plasmon is taken as the first energy at which ε₁ rises through zero with an ε₂ under 2, or under 5 if that zero is sharp. The strongest peak of energy loss can lie far higher. Over 8 eV ε₁ often grazes zero, so the plasmon can be many eV wide, and another zero could have counted. Its energy hasn't been tested against measurement.", "The remaining notes are on the crystal's structure and ground state.", "Tb is calculated as trivalent, with its 4f electrons held in the core, so their moment and levels are left out. Its PAW file is pslibrary's, regenerated with an added f projector that was set by agreement with VASP.", "The ground state's values with spin–orbit coupling are our DFT code's without it, plus the changes that VASP finds in r²SCAN, since our DFT code can't add it with our PAW files that hold 4f electrons in the core."], "caution": "The crystal's structure or ground state is in some doubt; see the notes after the results.", "structure": {"origin_choice": 2, "cell": {"a": 4.4, "c": 9.896}, "sites": [["Tb", "2c", 0.25, 0.25, 0.2348], ["Ni", "2a", 0.75, 0.25, 0], ["Ni", "2c", 0.25, 0.25, 0.6255], ["Sb", "2b", 0.75, 0.25, 0.5], ["Sb", "2c", 0.25, 0.25, 0.8735]], "relaxed_in": "r²SCAN", "starting_structure": "a calculated one from the Materials Project"}, "values": {"unscreened_plasma_energy_of_free_electrons_eV": 3.95, "least_unscreened_plasma_energy_over_polarisations_eV": 3.54, "polarisation_of_plasmon_and_onset": "across c", "lowest_plasmon_eV": 15.77, "interband_onset_eV": null, "reflectance_percent": {"450 nm": 47, "550 nm": 51, "633 nm": 52, "650 nm": 52}, "permittivity_at_633_nm": {"ε1": 0.56, "ε2": 19}, "interband_ε2": {"0.5 eV": 55, "0.75 eV": 48, "1 eV": 27, "1.25 eV": 20, "1.5 eV": 18, "2 eV": 18, "3 eV": 11, "5 eV": 8.1}, "colour_CIELAB": {"L*": 77, "a*": -1, "b*": 4, "C*": 4}, "sunlight_absorbed_by_an_opaque_piece_percent": 44, "daylight_through_a_10_nm_film_percent": 26, "width_of_hyperbolic_range_eV": 0.0, "absorption_of_a_small_sphere_in_water_um2_per_um3": {"400 to 700 nm": 17, "700 to 1350 nm": 6.8}, "mean_interband_ε2_from_800_to_2500_nm": 33}, "ground_state": {"method": "r²SCAN", "program": "our DFT code", "energy_above_hull_meV_per_atom": 89, "magnetic_order_without_4f_moments": "none"}, "repeats": [{"of": "a metal's optical spectrum", "report": ["Where the record gives no value, any figure that this repeat has for it isn't a value either.", "Optical spectrum by independent particles, in VASP with r²SCAN, on the structure that r²SCAN relaxed in our DFT code, without local fields or spin–orbit coupling. It takes from our DFT code what the highest bands add to ε₁. The free electrons' damping isn't calculated, but taken as 0.1 eV. VASP smears the transitions by 0.25 eV, against 0.1 in our DFT code, so more of the lowest ones' absorption can show at 0.5 eV.", "The free electrons' plasma energy is 3.66 eV (4.0 across c and 2.8 along c). The plasmon is given for light polarised across c, where the crystal conducts best. That polarisation's ε₁ first rises through zero at 2.99 eV, but with an ε₂ of 11 that is too damped to count as a plasmon. The lowest zero that is sharp, or has little loss, is the plasmon at 15.63 eV.", "The transitions between bands give a mean ε₂ of 64 at 0.5 eV, 29 at 1 eV, 18 at 2 eV, 11 at 3 eV and 8.2 at 5 eV. Up to 8 eV, it has a peak of 10 at 5.7 eV. For light polarised across c, their ε₂ is already over 1 at 0.3 eV, the lowest energy that is looked at, so no onset is given. A clear window, in which it stays under 1 just above the plasmon, is looked for only where the plasmon lies under 5 eV.", "At 633 nm (1.96 eV) the mean ε is 1.3 + 18i, which carries no surface plasmon at this wavelength, so that the quality −ε₁/ε₂ counts as 0, and a flat surface reflects 51%, as a mean over polarisations. By axis, ε is −0.58 + 20i across c and 5.2 + 15i along c. By axis it reflects 54% across c and 45% along c, a contrast of 10 points by the unrounded values.", "It reflects 46% at 450 nm, 51% at 550 nm and 51% at 650 nm. In daylight that is a lightness L* of 77, with a* = −2 (red is positive and green negative) and b* = 4 (yellow is positive and blue negative), for a chroma of 5.", "An opaque piece absorbs 45% of sunlight (AM1.5G), and a free film 10 nm thick, with its ε averaged over directions, would pass 26% of daylight.", "A sphere of it in water, far smaller than the wavelength, has a cross-section for absorption, in μm² for each μm³, of 17 from 400 to 700 nm and 6.7 from 700 to 1350 nm, as means over photon energy. It has no strong, clear peak between 0.5 and 5 eV, but rises to 54 by 5 eV. The sphere's plasmon needs ε₁ near −3.5 and a small ε₂.", "From 800 to 2500 nm the transitions between bands give a mean ε₂ of 33. Within that range their ε₂ is 64 at 0.5 eV, 46 at 0.75 eV, 29 at 1 eV, 21 at 1.25 eV and 19 at 1.5 eV.", "From 1.39 eV to 2.98 eV, ε₁ is negative for one polarisation and positive for another, and that is the widest of several such stretches. But to count as hyperbolic it has to be larger in size than ε₂ in both, and no such range is 0.05 eV wide. Within that stretch it comes nearest at 2.52 eV, where ε is −2.5 + 14i across c and 2.6 + 14i along c.", "These values are from the mean of the spectra on several k-meshes, whose plasma energies are 3.6, 3.7 and 3.7 eV.", "The f projector that our DFT code uses for Tb was set by agreement with VASP, so the two codes aren't wholly independent here."]}], "notes_on_the_results": {"notes": ["The free electrons' plasma energy is 3.95 eV (4.1 across c and 3.5 along c). The plasmon is given for light polarised across c, where the crystal conducts best. That polarisation's ε₁ first rises through zero at 1.63 eV, but with an ε₂ of 21 that is too damped to count as a plasmon. The lowest zero that is sharp, or has little loss, is the plasmon at 15.77 eV.", "Up to 8 eV, the mean ε₂ of the transitions between bands has local peaks of 13 at 3.9 eV and 10 at 5.7 eV. For light polarised across c, the ε₂ of the transitions between bands is already over 1 at 0.3 eV, the lowest energy that is looked at, so no onset is given. A clear window, in which it stays under 1 just above the plasmon, is looked for only where the plasmon lies under 5 eV.", "At 633 nm, by axis, ε is −1.5 + 21i across c and 4.6 + 15i along c. Depending on the polarisation, it reflects 55% across c and 45% along c, a contrast of 11 points by the unrounded values.", "The absorption of a small sphere of it in water has no strong, clear peak between 0.5 and 5 eV, but rises to 55 μm² per μm³ by 5 eV. The sphere's plasmon needs ε₁ near −3.5 and a small ε₂.", "From 1.82 eV to 3.04 eV, ε₁ is negative for one polarisation and positive for another, and that is the widest of several such stretches. But to count as hyperbolic it has to be larger in size than ε₂ in both, and no such range is 0.05 eV wide. Within that stretch it comes nearest at 2.43 eV, where ε is −3.0 + 16i across c and 2.7 + 15i along c.", "The remaining notes are on the crystal's structure and ground state.", "Learned potentials relaxed some other structures of this formula and put them higher, and DFT didn't calculate them, so one may still be lower."]}, "run_times": {"this_property": ["Our DFT code, r²SCAN single point with independent-particle optics (10 atoms, 294 k-points, 86 empty bands, k·p interpolation between the k-points): 43 min on 4 vCPUs (AMD EPYC)."]}}